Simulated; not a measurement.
{"formula": "Mg", "space_group": "P6_3/mmc", "property": "the optical frequencies, with the atoms that move in each", "method": {"name": "lattice dynamics at Γ, starting from the crystal as relaxed in revPBE", "program": "our DFT code", "run_in": "revPBE", "as_run": ["Our DFT code calculated the vibrations at Γ by perturbation theory in revPBE, for the relaxed crystal."], "in_general": "The harmonic frequencies at the zone centre of the primitive cell are calculated in the ground state's own method and magnetic order, for a metal or an insulator. They leave out the longitudinal shift, anharmonicity and the rest of the zone, so they can't show that a crystal is stable. Against 15 or more crystals' measurements, r²SCAN's and HSE06's highest frequency was typically 2 or 3% off, more if soft. Our DFT code gives the force constants, or VASP the forces on displaced atoms, from which our own scripts take them. The scripts impose the crystal's symmetry and the acoustic sum rule, and find the modes."}, "notes": ["Our DFT code calculated the vibrations at Γ by perturbation theory in revPBE, for the relaxed crystal."], "values": {"lowest_optical_vibration_at_Γ_in_cm⁻¹": 123, "highest_vibration_at_Γ_without_the_longitudinal_shift_in_cm⁻¹": 244}, "structure": {"cell": {"a": 3.224, "c": 5.236}, "sites": [["Mg", "2c", "1/3", "2/3", 0.25]], "relaxed_in": "revPBE", "starting_structure": "a measured one from the Crystallography Open Database"}, "notes_on_the_results": {"notes": ["Optical vibrations at Γ in cm⁻¹: 123 (×2), 244.", "The root mean square of all the frequencies at Γ, with the three acoustic ones as zero, is 122 cm⁻¹."]}, "run_times": {"this_calculation": ["Our DFT code, revPBE DFPT Γ-point phonons with their ground state (2 atoms, 5,200 k-points): 8 s on 16 vCPUs (AMD EPYC)."]}}